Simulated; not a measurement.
{"formula": "Pb3PuO6", "space_group": "R-3", "property": "relaxed structure and formation energy", "method": {"name": "r²SCAN+U (U = 1 eV on Pu)", "program": "dft", "known_error": "On 18 oxides and halides of Np and Pu in our tests, each left out of the fit of its elements' energies, it missed measured formation enthalpies by 0.04 eV per atom on average, but, partly against estimated enthalpies, it put some halides 0.05 to 0.27 too low."}, "notes": ["A learned potential took the relaxation's first steps, and DFT finished it. No distortion of lower symmetry was looked for, except any that an order of spins or orbitals brings, so the crystal may be unstable against one.", "The values with spin–orbit coupling rest on a further run, with no atom moved and the spins started along c. All the others leave it out. Without spin–orbit coupling, the formation energy of a compound of Pb or Bi is probably too low.", "The hull is built from a list of measured and predicted phases of these elements, in the same method. Most of those were relaxed by a learned potential and then loosely by DFT, which in a few left the potential's cell as it was.", "The energies of the metals with a U, and of O₂, F₂ and Cl₂, each have a shift that is fitted to measured formation enthalpies.", "The density takes Pu's mass number as 244.", "A label such as Pu1 counts that element's sites, in the structure's order.", "The formation energy is relative to fcc Pb, Pu's fitted energy and O₂'s fitted energy.", "Our list of phases has no other structure of this formula, so none was compared.", "The moments on plutonium are the spins alone, without the orbital moment, which opposes the spin and is usually as large or larger. The real moments on plutonium, and their order, may be quite different, or they may vanish.", "Plutonium has no stable isotope, so this crystal is radioactive.", "The formation energy isn't corrected for spin–orbit coupling.", "In our tests on NpO₂ and PuO₂, the gap in r²SCAN+U was 0.9 to 1.4 eV too narrow (against the measured gaps in McCleskey et al., J. Appl. Phys. 113, 013515, 2013).", "With spin–orbit coupling a gap in r²SCAN+U is usually too narrow, so it needn't be nearer the real one than the gap without.", "r²SCAN+U can choose the wrong magnetic order, or give one to a crystal that really has none."], "caution": "Some of these results are doubtful; see the notes after them.", "values": {"formation_energy_eV_per_atom": -1.844, "energy_above_hull_meV_per_atom": 115, "band_gap_eV": 1.31, "gap_is_direct": true, "least_direct_gap_eV": 1.31, "density_g_per_cm3": 9.27, "volume_Å3_per_atom": 17.23, "magnetic_order": "ferromagnetic", "kind_of_order_is_decided_in_this_method": false, "net_moment_μB_per_formula_unit": 2.0, "band_gap_with_spin_orbit_eV": 1.18, "dimensions_of_bonding": 3, "is_polar": false, "nearest_neighbours_Å": {"Pu–O": 2.02, "Pb–O": 2.28}, "neighbours": {"Pb": "4 O (3 at 2.28 to 2.38 and 1 at 2.77 Å) [PbO₄, all to one side, with angles of 77 to 138°; 2 more O at 3.07 Å]", "Pu1": "6 O at 2.15 Å [PuO₆ octahedron]", "Pu2": "6 O at 2.02 Å [PuO₆ octahedron]", "O1": "1 Pu at 2.15 Å and 2 Pb at 2.28 and 2.31 Å", "O2": "1 Pu at 2.02 Å and 2 Pb at 2.38 and 2.77 Å"}, "shortest_distances_of_other_pairs_Å": {"Pb–Pb": 3.45, "Pb–Pu": 3.77}, "lowest_mixture_of_other_formulas": [{"formula": "Pb3O4", "space_group": "P4_2/mbc", "share_of_atoms": 0.7, "formation_energy_eV_per_atom": -1.251, "structure_is_from": "the Materials Project"}, {"formula": "PuO2", "space_group": "Fm-3m", "share_of_atoms": 0.3, "formation_energy_eV_per_atom": -3.613, "structure_is_from": "the Materials Project"}], "energy_above_that_mixture_meV_per_atom": 115}, "structure": {"cell": {"a": 10.035, "c": 11.851}, "sites": [["Pb", "18f", 0.0125, 0.251, 0.2415], ["Pu", "3a", 0, 0, 0], ["Pu", "3b", 0, 0, 0.5], ["O", "18f", 0.0631, 0.193, 0.8904], ["O", "18f", -0.0995, 0.0901, 0.402]], "relaxed_in": "r²SCAN+U (U = 1 eV on Pu)", "before_relaxation": {"source": "a calculated one from the Alexandria database", "space_group": "R-3", "cell": {"a": 10.435, "c": 11.661}, "sites": [["Pb", "18f", 0.0396, 0.2664, 0.2098], ["Pu", "3a", 0, 0, 0], ["Pu", "3b", 0, 0, 0.5], ["O", "18f", 0.0126, 0.165, 0.8932], ["O", "18f", 0.0453, 0.1891, 0.4022]]}}, "notes_on_the_results": {"notes": ["The crystal's relaxation moved far from the starting structure.", "Through its 4 O, Pb shares an edge with 1 Pb, and corners with 2 Pb (Pb–O–Pb 122°) and 4 Pu. Through its 6 O, each Pu shares corners with 12 Pb.", "The magnetic order is undecided, since the lowest states are too close to rank with confidence.", "Occupations of the f shells' natural orbitals, out of 1 for each spin, with U = 1 eV on Pu: Pu2, majority 0.99, 0.52 × 2, 0.51, 0.23 × 3 and minority 0.35 × 2, 0.34, 0.19 × 3, 0.00; Pu1, majority 0.99 × 2, 0.98, 0.32, 0.31 × 2, 0.00 and minority 0.20 × 3, 0.07 × 2, 0.06, 0.00. These 5f orbitals are found without spin–orbit coupling, which would mix them, so the real states are combinations of them.", "The electrons with a U may settle in several states, and this is the lowest that a search found in this cell.", "The band gap is direct, at the zone-boundary point k = (0.5, 0, 0.5). Both edges of the gap belong to the majority spin. Here k is in the reciprocal axes of the conventional cell."]}, "run_times": {"relaxation_and_ground_state": ["The learned potential PET-OMat, first guess at the structure, which DFT may not use (20 atoms): 9 s on 4 vCPUs (Intel Xeon).", "r²SCAN+U single point, 10 runs (20 atoms): from 28 s (32 k-points, light settings) to 3.5 min (32 k-points, spin-polarised) on 4 vCPUs (Intel Xeon), summing to 20 min.", "r²SCAN+U single point, 9 runs: from 21 s (20 atoms, 128 k-points) to 22 min (40 atoms, 64 k-points, spin-polarised) on 16 vCPUs, summing to 37 min.", "r²SCAN+U single point (80 atoms, 8 k-points, spin-polarised, light settings): 8.2 min on 32 vCPUs (Intel Xeon).", "r²SCAN+U search for the lowest filling of the orbitals, 2 runs (20 atoms, 2×2×2 k-mesh, spin-polarised, light settings): 50 s to 9.7 min each on 4 vCPUs (Intel Xeon).", "r²SCAN+U relaxation, 2 runs (20 atoms): 47 s (32 k-points, 10 steps) and 12 min (54 k-points, spin-polarised, 26 steps) on 16 vCPUs (Intel Xeon).", "r²SCAN+U single point with band energies, 3 runs (20 atoms, spin-polarised): from 14 s (3×3×3 k-mesh, bands at 9 k-points) to 43 s (112 k-points, bands at 33 k-points) on 16 vCPUs (Intel Xeon), summing to 93 s.", "r²SCAN+U+SOC single point with band energies, 2 runs (20 atoms, 3×3×3 k-mesh): 2.3 min (bands at 9 k-points) and 16 min (with a search for the band edges over many further k-points) on 16 vCPUs (Intel Xeon).", "Together these used 25 vCPU-hours."]}}